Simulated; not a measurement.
{"material": "Pbam Ru₅Si₃(010) on P4/nmm PaAs₂(001)", "family": "joints between two conductors", "design": {"substrate": "PaAs2", "film": "Ru5Si3", "fit": 1}, "method": "One abrupt interface between two stoichiometric slabs in vacuum, at 0 K, with the film strained to the substrate. Indices are on the axes of each space group's standard setting. Each crystal was relaxed beforehand in r²SCAN+rVV10 in VASP. The learned potential PET-MAD ranked its faces and endings, and with D3 chose the arrangement, and but for magnetic metals and some other magnets set the film's thinning and inner displacements and each slab's far face, which DFT holds as they are. r²SCAN+rVV10 in our DFT code (PAW, 480 eV, dipole correction) relaxed up to 6 Å on each side of the interface, and the same atoms of each slab alone, for up to three pairs of endings. The values are those of the pair with the highest work of separation less the cost of its two cuts, which is the potential's less what the bare slabs gain in DFT.", "check_against_measurements": {"summary": "The works were compared with published values for 30 pairs. The 6 pairs of solid elements, whose values rest on estimated surface energies, were 0.27 J/m² off (root mean square), but the 24 of a metal on a carbide, nitride or boride, mostly measured as liquid drops and then raised by 28% (the median by which the solid metals' calculated surface energies exceed their liquids' measured surface tensions), were 1.3 J/m² too high on average, and their differences hardly beat predicting none (1.15 against 1.26 J/m²). The work functions of 41 faces, nearly all of elements, were 0.31 eV off, and 0.11 eV too low on average. Works between other compounds, and the distance, are unchecked. About a fifth of the library was added after this comparison: most of its magnets, ordered alloys and semimetals, every crystal of over 24 atoms, and those with Pr, Nd or a noble gas.", "properties": {"work of separation": {"bar": "missed, with an error in a change of 1.18 J/m², against a bar of 0.45 and 1.44 for predicting no change", "least_change_taken_as_resolved": "1.45 J/m²"}, "contact potential": {"bar": "missed, with an error in a change of 0.41 eV, against a bar of 0.30 and 0.82 for predicting no change", "least_change_taken_as_resolved": "0.45 eV"}}}, "warnings": ["Nothing tests how far the two crystals would react in time, or whether this interface could be grown. Other faces, endings or oxygen contents can give very different values."], "substrate": {"formula": "PaAs2", "space_group": "P4/nmm", "lattice_lengths_A": [3.998, 3.998, 8.139], "face": "(001)", "cells_in_the_ending": 1, "outer_planes_before_relaxing": "As, Pa at 0.7 Å, As₂ at 2.9 Å", "on_the_relaxed_bare_face": "each element's outermost atom lies at a depth of 0.0 Å for As and 0.8 Å for Pa", "bare_work_function_eV": 4.64}, "film": {"formula": "Ru5Si3", "space_group": "Pbam", "lattice_lengths_A": [5.232, 9.775, 4.016], "face": "(010)", "cells_in_the_ending": 1, "outer_planes_before_relaxing": "RuSi, Ru at 1.2 Å, Ru at 1.6 Å, RuSi at 2.6 Å", "on_the_relaxed_bare_face": "each element's outermost atom lies at a depth of 0.0 Å for Ru and 0.1 Å for Si", "note": "The lattice lengths are the unstrained crystal's, and the bare levels the strained film's.", "bare_work_function_eV": 4.65}, "fit": "3 cells of Ru₅Si₃(010) on 4 of PaAs₂(001), with [001] along [100], in 63.9 Å² and 120 atoms; the film is strained by +1.9% and −0.5% in the plane and −0.5% along its normal", "values": {"work_of_separation_J_per_m2": 2.75, "shortest_distance_across_A": 2.47, "contact_potential_eV": 0.01}, "standard_errors": {}, "definitions": {"work_of_separation_J_per_m2": "The energy to part the interface into two relaxed slabs, with the film still strained.", "shortest_distance_across_A": "The shortest distance between an atom of the substrate and one of the film.", "contact_potential_eV": "The film's work function less the substrate's, on the bare faces that join."}, "search": ["the learned potential PET-MAD, with D3's dispersion, relaxed 30 placings of 3 pairs of endings, and has a work of separation of 3.09 J/m² for this one", "PaAs₂ ends, before relaxing and in one cell of its face, in As, Pa at 0.7 Å, As₂ at 2.9 Å", "Ru₅Si₃ ends, before relaxing and in one cell of its face, in RuSi, Ru at 1.2 Å, Ru at 1.6 Å, RuSi at 2.6 Å"], "other_endings": ["in the same DFT with Ru₅Si₃ ending in RuSi, RuSi at 1.2 Å, Ru at 2.2 Å, Ru at 2.7 Å, which ranks 0.41 J/m² behind: contact potential −0.07 eV and work of separation 2.38 J/m², with a bare work function of 4.58 eV for Ru₅Si₃ and Si–As nearest across (its joined cell's furthest atom, of Pa, moved 0.46 Å)", "in the same DFT with Ru₅Si₃ ending in RuSi, RuSi at 1.3 Å, RuSi at 2.5 Å, which ranks 0.81 J/m² behind: contact potential +0.21 eV and work of separation 2.23 J/m², with a bare work function of 4.85 eV for Ru₅Si₃ and Si–As nearest across (its joined cell's furthest atom, of Pa, moved 0.51 Å)"], "bonding": "shortest distance across 2.47 Å (Ru–As, the film's atom first); contacts within 1.17 times their covalent radii and 0.7 Å of both atoms' shortest: Ru–As 14.1 per nm² at 2.47–3.08 Å, Ru–Pa 6.3 per nm² at 2.61–3.12 Å, Si–Pa 4.7 per nm² at 2.96–3.25 Å", "structure": {"cell_A": [[3.998, 0.0, 0.0], [0.0, 15.991, 0.0], [0.0, 0.0, 43.2]], "symbols": "As Pa As As Pa As As Pa As As Pa As As Pa As As Pa As As Pa As As Pa As As Pa As As Pa As As Pa As As Pa As As Pa As As Pa As As Pa As As Pa As Ru Si Ru Si Ru Ru Si Ru Ru Si Ru Si Ru Ru Si Ru Ru Si Ru Si Ru Ru Si Ru Ru Si Ru Si Ru Ru Si Ru Ru Si Ru Si Ru Ru Si Ru Ru Si Ru Si Ru Ru Si Ru Ru Si Ru Si Ru Ru Si Ru Ru Si Ru Si Ru Ru Si Ru Ru Si Ru Si Ru Ru Si Ru", "substrate_atoms": 48, "positions_from_the_learned_potential_A": [[1.99, 0.0, 7.05], [3.99, 2.0, 7.8], [0.0, 15.99, 10.03], [1.99, 1.99, 10.04], [2.0, 0.0, 12.31], [0.0, 2.0, 12.98], [2.0, 0.0, 15.24], [0.0, 2.0, 15.91], [0.02, 15.99, 18.1], [1.99, 1.99, 18.17], [2.03, 15.94, 20.31], [0.02, 1.89, 21.29], [1.99, 4.0, 7.05], [3.99, 6.0, 7.8], [0.0, 3.99, 10.03], [1.99, 5.99, 10.04], [2.0, 4.0, 12.31], [0.0, 6.0, 12.98], [2.0, 4.0, 15.24], [0.0, 6.0, 15.91], [0.02, 3.95, 18.21], [2.0, 5.97, 18.24], [2.03, 3.96, 20.48], [0.02, 5.96, 21.26], [1.99, 8.0, 7.05], [3.99, 10.0, 7.8], [0.0, 7.99, 10.03], [1.99, 9.98, 10.04], [2.0, 8.0, 12.31], [0.0, 9.99, 12.98], [2.0, 8.0, 15.24], [0.0, 9.99, 15.91], [0.01, 7.95, 18.24], [1.98, 9.95, 18.19], [2.03, 8.03, 20.5], [0.02, 10.13, 21.36], [1.99, 12.0, 7.05], [3.99, 14.0, 7.8], [0.0, 11.99, 10.03], [1.99, 13.98, 10.04], [2.0, 11.99, 12.31], [0.0, 13.99, 12.98], [2.0, 11.99, 15.24], [0.0, 13.99, 15.91], [0.01, 11.98, 18.13], [1.99, 13.98, 18.09], [2.02, 12.1, 20.36], [0.02, 14.07, 21.22], [0.01, 5.4, 36.07], [0.01, 7.94, 36.15], [2.01, 3.44, 35.24], [2.01, 5.85, 34.81], [0.01, 7.12, 33.95], [0.01, 4.45, 33.54], [2.01, 3.23, 32.78], [2.01, 6.15, 32.39], [0.01, 7.94, 31.35], [0.01, 5.26, 31.34], [2.01, 4.36, 30.31], [2.01, 7.25, 30.02], [0.02, 6.1, 29.15], [0.01, 3.43, 28.71], [2.01, 4.66, 27.93], [2.01, 7.04, 27.6], [0.01, 5.31, 26.54], [0.01, 7.92, 26.55], [2.01, 3.47, 25.68], [2.01, 5.88, 25.2], [0.01, 7.11, 24.38], [0.01, 4.52, 23.96], [2.01, 3.41, 23.38], [2.02, 6.01, 22.66], [0.01, 0.07, 36.07], [0.01, 2.61, 36.15], [2.01, 14.1, 35.24], [2.01, 0.52, 34.81], [0.01, 1.79, 33.95], [0.01, 15.11, 33.54], [2.01, 13.89, 32.78], [2.01, 0.82, 32.39], [0.01, 2.61, 31.35], [0.01, 15.92, 31.34], [2.01, 15.02, 30.31], [2.01, 1.92, 30.02], [0.02, 0.77, 29.15], [0.01, 14.09, 28.71], [2.01, 15.18, 27.82], [2.01, 1.59, 27.64], [0.01, 15.91, 26.46], [0.01, 2.44, 26.56], [2.01, 14.15, 25.39], [2.01, 0.52, 24.98], [0.01, 1.79, 24.32], [0.02, 15.11, 23.54], [2.02, 13.62, 23.13], [2.01, 1.19, 22.55], [0.01, 10.73, 36.07], [0.01, 13.27, 36.15], [2.01, 8.77, 35.24], [2.01, 11.18, 34.81], [0.01, 12.45, 33.95], [0.01, 9.78, 33.54], [2.01, 8.56, 32.78], [2.01, 11.48, 32.39], [0.01, 13.27, 31.35], [0.01, 10.59, 31.34], [2.01, 9.69, 30.31], [2.01, 12.58, 30.02], [0.02, 11.43, 29.15], [0.01, 8.76, 28.71], [2.01, 10.04, 27.94], [2.01, 12.44, 27.56], [0.02, 10.66, 26.51], [0.01, 13.29, 26.45], [2.01, 8.91, 25.61], [2.01, 11.36, 25.26], [0.01, 12.39, 24.23], [0.02, 9.71, 23.79], [2.02, 8.33, 23.41], [2.02, 11.14, 22.71]], "relaxed_positions_A": [[1.99, 0.0, 7.05], [3.99, 2.0, 7.8], [0.0, 15.99, 10.03], [1.99, 1.99, 10.04], [2.0, 0.0, 12.31], [0.0, 2.0, 12.98], [2.0, 0.0, 15.24], [0.0, 2.0, 15.91], [-0.0, 15.99, 18.13], [2.0, 1.98, 18.18], [2.0, 15.91, 20.39], [0.0, 1.92, 21.3], [1.99, 4.0, 7.05], [3.99, 6.0, 7.8], [0.0, 3.99, 10.03], [1.99, 5.99, 10.04], [2.0, 4.0, 12.31], [0.0, 6.0, 12.98], [2.0, 4.0, 15.24], [0.0, 6.0, 15.91], [-0.0, 4.0, 18.23], [1.99, 5.99, 18.23], [2.0, 3.94, 20.5], [0.0, 6.0, 21.34], [1.99, 8.0, 7.05], [3.99, 10.0, 7.8], [0.0, 7.99, 10.03], [1.99, 9.98, 10.04], [2.0, 8.0, 12.31], [0.0, 9.99, 12.98], [2.0, 8.0, 15.24], [0.0, 9.99, 15.91], [0.0, 8.0, 18.22], [2.0, 9.98, 18.15], [2.01, 8.06, 20.46], [0.0, 10.11, 21.35], [1.99, 12.0, 7.05], [3.99, 14.0, 7.8], [0.0, 11.99, 10.03], [1.99, 13.98, 10.04], [2.0, 11.99, 12.31], [0.0, 13.99, 12.98], [2.0, 11.99, 15.24], [0.0, 13.99, 15.91], [-0.0, 11.98, 18.11], [2.0, 14.02, 18.11], [2.0, 12.02, 20.31], [-0.0, 14.02, 21.12], [-0.0, 5.41, 36.14], [0.0, 7.96, 36.22], [2.0, 3.45, 35.31], [2.0, 5.86, 34.88], [0.0, 7.14, 34.01], [0.0, 4.46, 33.61], [2.0, 3.25, 32.84], [2.0, 6.17, 32.46], [0.0, 7.95, 31.41], [0.0, 5.27, 31.41], [2.0, 4.38, 30.38], [2.0, 7.27, 30.09], [0.01, 6.11, 29.22], [0.0, 3.45, 28.77], [2.0, 4.76, 28.04], [2.0, 7.11, 27.64], [0.0, 5.38, 26.58], [0.0, 7.96, 26.59], [2.0, 3.52, 25.83], [2.0, 5.95, 25.3], [0.0, 7.15, 24.41], [0.0, 4.5, 24.13], [2.0, 3.48, 23.46], [2.0, 5.98, 22.78], [-0.0, 0.08, 36.14], [0.0, 2.63, 36.22], [2.0, 14.11, 35.31], [2.0, 0.53, 34.88], [0.0, 1.81, 34.01], [0.0, 15.12, 33.61], [2.0, 13.91, 32.84], [2.0, 0.84, 32.46], [0.0, 2.62, 31.41], [0.0, 15.93, 31.41], [2.0, 15.04, 30.38], [2.0, 1.94, 30.09], [0.01, 0.78, 29.22], [0.0, 14.11, 28.77], [2.0, 15.2, 27.91], [2.0, 1.61, 27.69], [0.0, 15.91, 26.54], [0.0, 2.41, 26.64], [2.0, 14.16, 25.43], [2.0, 0.49, 25.0], [0.0, 1.8, 24.38], [0.01, 15.04, 23.43], [2.0, 13.55, 23.18], [2.0, 1.29, 22.61], [-0.0, 10.74, 36.14], [0.0, 13.29, 36.22], [2.0, 8.78, 35.31], [2.0, 11.19, 34.88], [0.0, 12.47, 34.01], [0.0, 9.79, 33.61], [2.0, 8.58, 32.84], [2.0, 11.5, 32.46], [0.0, 13.28, 31.41], [0.0, 10.6, 31.41], [2.0, 9.71, 30.38], [2.0, 12.6, 30.09], [0.01, 11.44, 29.22], [0.0, 8.78, 28.77], [2.0, 10.08, 28.02], [2.0, 12.46, 27.61], [0.0, 10.65, 26.54], [0.0, 13.31, 26.51], [2.0, 8.95, 25.62], [2.0, 11.39, 25.32], [0.0, 12.42, 24.3], [0.0, 9.75, 23.85], [2.0, 8.33, 23.41], [2.0, 11.13, 22.76]], "largest_force_eV_per_A": 0.06}, "run_times": ["structure search with the learned potential PET-MAD and D3 (120 atoms): 169 s on 16 vCPUs (Intel Xeon).", "r²SCAN+rVV10 relaxation of a slab in our DFT code, 6 runs (48 to 120 atoms): 338 to 4,097 s each on 16 vCPUs (AMD EPYC, Intel Xeon).", "r²SCAN+rVV10 single point of a slab in our DFT code, 4 runs (48 to 120 atoms): 289 to 2,729 s each on 16 vCPUs (AMD EPYC, Intel Xeon).", "r²SCAN+rVV10 relaxation of a slab in our DFT code, 3 runs (72 atoms): 110 to 188 s each on 16 vCPUs (AMD EPYC, Intel Xeon).", "r²SCAN+rVV10 single point of a slab in our DFT code, 3 runs (72 atoms): 54 to 145 s each on 16 vCPUs (AMD EPYC, Intel Xeon)."]}